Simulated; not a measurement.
{"formula": "SrSbF", "space_group": "P2_1/m", "property": "optical response and colour of a metal", "method": {"name": "r²SCAN+rVV10", "program": "dft", "known_error": "In our tests on 21 metals, its reflectance near 633 nm missed the measured one by 4 percentage points in the median, but by 19 to 28 in copper, TiN and AuAl₂, and in an earlier test by 38 in VN."}, "notes": ["The spectrum is that of independent particles, without local fields or spin–orbit coupling. The free electrons' damping isn't calculated, but taken as 0.1 eV. The transitions between bands are smeared by 0.1 eV, and their lifetimes, which would smooth peaks and dips, are left out.", "The lowest plasmon is taken as the first energy at which ε₁ rises through zero with an ε₂ under 2, or under 5 if that zero is sharp. The strongest peak of energy loss can lie far higher."], "structure": {"cell": {"a": 4.359, "b": 4.393, "c": 7.833, "beta": 91.63}, "sites": [["Sr", "2e", 0.2426, 0.25, 0.3371], ["Sb", "2e", 0.7274, 0.25, 0.9999], ["F", "2e", 0.7514, 0.25, 0.5005]], "relaxed_in": "r²SCAN+rVV10", "starting_structure": "a calculated one from the Alexandria database"}, "values": {"unscreened_plasma_energy_of_free_electrons_eV": 3.21, "least_unscreened_plasma_energy_over_polarisations_eV": 0.53, "polarisation_of_plasmon_and_onset": "in the direction in which the crystal conducts best", "lowest_plasmon_eV": 7.3, "interband_onset_eV": null, "reflectance_percent": {"450 nm": 46, "550 nm": 57, "633 nm": 60, "650 nm": 61}, "permittivity_at_633_nm": {"ε1": -7.4, "ε2": 4.3}, "interband_ε2": {"0.5 eV": 23, "0.75 eV": 39, "1 eV": 47, "1.25 eV": 25, "1.5 eV": 13, "2 eV": 3.9, "3 eV": 2.6, "5 eV": 5.4}, "plasmonic_quality_−ε1/ε2_at_633_nm": 1.7, "colour_CIELAB": {"L*": 80, "a*": -2, "b*": 12, "C*": 12}, "sunlight_absorbed_by_an_opaque_piece_percent": 45, "daylight_through_a_10_nm_film_percent": 57, "width_of_hyperbolic_range_eV": 1.64, "absorption_of_a_small_sphere_in_water_um2_per_um3": {"400 to 700 nm": 31, "700 to 1350 nm": 1.8}, "mean_interband_ε2_from_800_to_2500_nm": 32}, "ground_state": {"method": "r²SCAN+rVV10", "program": "dft", "energy_above_hull_meV_per_atom": 75, "magnetic_order": "none"}, "notes_on_the_results": {"notes": ["A reflectance is a flat surface's at normal incidence, and the colour is that of its mirror reflection in daylight. They and ε are means over polarisations. The film is free-standing, and the sunlight is AM1.5G. The sphere is far smaller than the wavelength, and a value for a range is a mean over photon energy.", "The crystal is so anisotropic that the film is calculated from the whole tensor of ε, and not from its mean. The film's value is the daylight that passes through flat grains which are much wider than the wavelength, averaged over all their orientations, for unpolarised light that falls face on. A single crystal 10 nm thick would pass 31 to 74%, depending on its orientation. A film whose grains are far smaller than its thickness would pass 55%, by Bruggeman's effective medium. We haven't tested either model of the grains against a measured film, and grains of a size between them can give a value outside both.", "The free electrons' plasma energy is 3.21 eV (4.6 along b, 3.0 along a and 0.5 along c). The plasmon is given for light polarised in the direction in which the crystal conducts best. That polarisation's ε₁ first rises through zero at 6.08 eV, but with an ε₂ of 2.2 that is too damped to count as a plasmon. With such a loss a zero counts only if its width is under a fifth of its energy, and this one's width is more than that energy. The lowest zero that is sharp, or has little loss, is the plasmon at 7.30 eV.", "Up to 8 eV, the mean ε₂ of the transitions between bands has local peaks of 47 at 1.0 eV, 6.6 at 4.8 eV and 5.1 at 6.0 eV. For light polarised in the direction in which the crystal conducts best, the ε₂ of the transitions between bands is already over 1 at 0.3 eV, the lowest energy that is looked at, so no onset is given. A clear window, in which it stays under 1 just above the plasmon, is looked for only where the plasmon lies under 5 eV.", "At 633 nm, by axis, ε is −15 + 8.2i along a, −13 + 4.5i along b and 5.8 + 0.12i along c. Depending on the polarisation, the reflectance runs from 17 to 85%, a contrast of 68 points.", "Between 0.5 and 5 eV, a small sphere of it in water absorbs with its most prominent peak at 2.78 eV, where its cross-section for each volume is 64 μm² per μm³ and ε is −3.2 + 2.9i for the polarisation that absorbs most. The sphere's plasmon needs ε₁ near −3.5 and a small ε₂.", "From 1.19 eV to 2.83 eV the crystal is hyperbolic: ε₁ is negative for one polarisation and positive for another, and in both larger in size than ε₂. The loss matters least at 1.92 eV, where ε is −14 + 4.8i along b and 5.7 + 0.12i along c. Its lower end is set by the negative ε₁, and just beyond it ε is −46 + 46i along b. Its upper end is set by the negative ε₁, and just beyond it ε is −3.2 + 3.2i along a."]}, "run_times": {"this_property": ["r²SCAN+rVV10 single point with independent-particle optics (6 atoms, 392 k-points, 196-point k-mesh for the optics, 85 bands, k·p interpolation between the k-points): 47 s on 4 vCPUs (AMD EPYC)."]}}